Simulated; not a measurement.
{"formula": "Hf2TiNi2Pd2As4", "space_group": "Pm", "property": "band gap", "method": {"name": "HSE06, without phonons or spin–orbit coupling, but for the values that name the coupling", "program": "dft", "known_error": "In our tests HSE06 closed several narrow gaps, of up to 0.3 eV, and an optical one of 0.75 eV. A zero can also be false where the real crystal has a lower symmetry."}, "values": {"band_gap_eV": 0.0, "band_gap_with_spin_orbit_eV": 0.0}, "structure": {"cell": {"a": 6.422, "b": 3.801, "c": 7.469, "beta": 91.03}, "sites": [["Hf", "1a", 0, 0, 0], ["Hf", "1b", 0.4389, 0.5, 0.5053], ["Ti", "1a", 0.5085, 0, 0.8797], ["Ni", "1b", 0.3385, 0.5, 0.1335], ["Ni", "1b", 0.821, 0.5, 0.7511], ["Pd", "1a", 0.1209, 0, 0.6224], ["Pd", "1a", 0.606, 0, 0.2571], ["As", "1a", 0.205, 0, 0.3003], ["As", "1a", 0.7269, 0, 0.5843], ["As", "1b", 0.2272, 0.5, 0.8293], ["As", "1b", 0.7164, 0.5, 0.0569]], "relaxed_in": "r²SCAN", "starting_structure": "a calculated one from the Open Quantum Materials Database"}, "ground_state": {"method": "r²SCAN", "program": "dft", "energy_above_hull_meV_per_atom": 24, "band_gap_eV": 0.0, "band_gap_with_spin_orbit_eV": 0.0, "magnetic_order": "none"}, "notes_on_the_results": {"notes": ["The valence and conduction bands overlap, by at least 0.47 eV.", "When HSE06 is made self-consistent with spin–orbit coupling, any gap is still under 0.05 eV."]}, "run_times": {"this_property": ["HSE06 single point with band energies (11 atoms, 105 k-points, bands at 15 k-points): 2.1 min on 16 vCPUs (Intel Xeon).", "HSE06+SOC single point with band energies (11 atoms, 105 k-points, bands at 3 k-points): 10 min on 32 vCPUs (Intel Xeon).", "Together these used 5.9 vCPU-hours."]}}